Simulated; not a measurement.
{"property": "migration barrier of a dopant or an impurity", "host": "HfO2", "host_structure": "polar orthorhombic", "guest": "Ag", "defect": "interstitial Ag", "charge": 0, "unpaired_electrons": 1, "choice_of_charge": "A rough first look in r²SCAN tried the charges +2, +1 and 0. This one was taken as the lowest of those over part of the gap. It needn't be the stable one at a given Fermi level.", "definition": "The highest point of the lowest path that was found on which the guest can travel without end in at least one direction, counted from the defect's lowest form (a form is a relaxed local minimum), at a fixed charge and spin. As for diffusion in equilibrium, the path needn't pass through that form, though a guest that starts there has to get out of it first. The guest may take a host atom's site while that atom stays beside it (within 3.3 Å for the lowest form, unless the path has a lower one, and about 4.7 Å on the way, or 0.3 Å more in the larger cell). It leaves out the energy to form the defect, and any trapping at others.", "method": "Plane-wave PAW DFT in our DFT code, on the host's r²SCAN lattice, with the supercell fixed and all atoms free. Forms were relaxed from many starts and joined by climbing-image elastic bands, in r²SCAN at 420 eV, in 96 sites with one mean-value k-point. The search then went on from its low forms and hops in 288 sites with the Γ point. In all it took 180 relaxations and 116 bands in r²SCAN. r²SCAN's barrier is from single points on the deciding structures, at 520 eV with one mean-value k-point. HSE06's adds to each of those the change from r²SCAN to HSE06 in the 96-site cell, where both relaxed the forms and the bands. HSE06 had no search of its own. The number of unpaired electrons was held, and a path on which it changes could be lower. There is no zero-point, thermal, spin–orbit or added dispersion term.", "known_errors": "Against measured barriers of interstitials, r²SCAN missed 13 in covalent semiconductors, mostly silicon, by 0.11 eV on average (at worst 0.75 too low); 5 of H, Li and He in TiO₂, SnO₂ and In₂O₃ by 0.42 eV on average (at worst 1.15 too low); and 10 loosely measured ones, most in nitrides, by 0.43 eV on average (at worst 1.15 too low). HSE06 did about as well. None was of a halogen or in HfO₂, ZrO₂ or Al₂O₃, and a measured barrier can include trapping or be along a harder direction. The search can miss a lower form or path. A second one, with other random starts and twice the effort, moved 3 of 97 barriers by over 0.1 eV. VASP, on the same structures, came within 0.02 eV of 18 r²SCAN barriers of closed-shell defects in hosts with a gap, on average, and 0.11 at worst.", "migration_barrier_eV": {"r2SCAN": 1.24, "HSE06": 1.2}, "r2SCAN_barrier_is_for_travel": "along [0 0 1]", "directions": {"about": "These are r²SCAN's as relaxed, and those by extent count from form A. Directions and planes are in the conventional cell, and stand for their equivalents, which together may span more dimensions than one path does. All but the lowest had a lighter search, and so are upper bounds.", "r2SCAN_barriers_by_extent_of_travel_eV": {"along [0 0 1]": 1.24, "within the (0 1 0) plane": 1.59, "in all three dimensions": 2.0}}, "path": {"about": "Structures and energies here are r²SCAN's as relaxed, before the final single points, and energies count from form A. A letter stands for all of a form's copies by symmetry, and a hop may be taken either way. Up to five of the lowest forms are listed, with those on the path. Other atoms than those named may lie well off their sites.", "forms": {"A": {"r2SCAN_energy_eV": 0.0, "is": "Ag between the sites. Nearest to the guest are 3 O at 2.21 to 2.35 Å, 3 Hf at 2.50 to 2.60 Å and 3 O at 2.59 to 2.69 Å."}, "B": {"r2SCAN_energy_eV": 0.09, "is": "Ag between the sites. Nearest to the guest are 5 O at 2.17 to 2.41 Å, 3 Hf at 2.55 to 2.71 Å and 2 O at 2.64 to 2.69 Å."}, "C": {"r2SCAN_energy_eV": 0.34, "is": "Ag between the sites, with a displaced O atom 2.3 Å from it. Nearest to the guest are 7 O at 2.27 to 2.73 Å and 4 Hf at 2.51 to 2.78 Å."}, "D": {"r2SCAN_energy_eV": 0.35, "is": "Ag between the sites. Nearest to the guest are 6 O at 2.11 to 2.57 Å and 1 Hf at 2.59 Å."}, "E": {"r2SCAN_energy_eV": 0.37, "is": "Ag between the sites. Nearest to the guest are 4 O at 2.18 to 2.31 Å, 3 Hf at 2.52 to 2.63 Å and 2 O at 2.71 Å."}}, "hops": [{"hop": 1, "between": ["B", "A"], "largest_moves": "Ag by 2.8 Å, O by 1.1 Å and O by 1.1 Å", "r2SCAN_energies_along_it_eV": [0.09, 0.16, 0.39, 0.77, 0.98, 1.24, 1.14, 0.74, 0.25, 0.0], "is_the_highest": true, "its_moments_or_occupations_change_on_the_way": true}, {"hop": 2, "between": ["B", "A"], "largest_moves": "O by 0.9 Å and Ag by 0.7 Å", "r2SCAN_energies_along_it_eV": [0.09, 0.12, 0.16, 0.08, 0.0]}], "a_sequence_of_hops_that_repeats": [1, 2], "at_the_highest_saddle": "Nearest to the guest are 4 O at 2.07 to 2.31 Å and 1 Hf at 2.51 Å."}, "r2SCAN_as_relaxed_by_sites_in_the_supercell_eV": {"96": 1.2, "288": 1.24, "96, for the larger cell's form and saddle": 1.2}, "structures": {"about": "The cells are the host's r²SCAN ones. The atoms are those within 4.5 Å of the guest, in Å from it, as r²SCAN relaxed them. The saddle needn't lie beside the lowest form.", "space_group": "Pca2_1 (29)", "conventional_cell_ang": [[5.246, 0.0, 0.0], [0.0, 5.03, 0.0], [0.0, 0.0, 5.059]], "supercell_ang": [[10.493, 0.0, 10.118], [10.493, 0.0, -10.118], [0.0, 15.091, -10.118]], "lowest_form": ["Ag 0.00 0.00 0.00", "O -1.14 -1.84 0.44", "O 1.36 0.63 -1.63", "O -1.42 1.17 -1.45", "Hf 0.91 -0.47 2.28", "Hf 0.43 2.38 -0.88", "O -0.68 -1.53 -1.97", "Hf -2.43 -0.59 -0.70", "O 0.03 1.39 2.24", "O 1.73 -1.95 0.68", "O 2.49 0.44 1.20", "O -2.74 0.42 1.18", "Hf 0.34 -2.95 -0.63", "Hf 2.99 -0.57 -0.64", "O 1.92 -1.89 -1.90", "Hf 0.71 -0.57 -3.27", "Hf -1.90 2.10 1.96", "O -0.84 3.35 0.55", "O -0.67 -1.53 3.10", "O 1.77 3.09 0.53", "Hf -1.97 -2.96 1.90", "O -0.18 1.13 -3.96", "O -0.17 -3.96 1.17", "O -3.64 -1.88 0.59", "O -0.73 3.59 -2.03", "O 3.87 1.12 -1.37", "O 1.98 3.20 -2.02", "O 2.05 -1.93 3.25", "O 1.30 0.33 4.12", "O -4.08 0.43 -1.41", "Hf -1.94 2.11 -3.25", "O -3.34 -1.98 -1.95", "Hf 3.35 2.16 1.84", "O -1.37 -3.96 -1.45", "O -1.60 1.25 4.01"], "highest_saddle": ["Ag 0.00 0.00 0.00", "O -1.79 -0.92 -0.46", "O 0.00 1.85 -1.18", "O 0.69 1.39 1.63", "O 1.45 -1.73 0.45", "Hf 2.42 0.20 0.62", "Hf -1.08 0.40 -2.34", "Hf -0.67 -2.50 0.44", "O -0.23 -1.41 2.35", "Hf -0.68 2.86 0.45", "O -2.40 1.56 -0.96", "O -2.02 1.71 1.60", "Hf -1.00 0.37 2.94", "O -0.09 -1.33 -2.86", "Hf -3.36 0.33 0.37", "O 3.00 1.69 -0.84", "O -2.76 -0.62 2.21", "Hf 1.68 -2.36 -2.21", "O 2.57 -0.57 2.53", "O 0.58 1.34 -3.47", "O 0.41 -3.64 -0.93", "Hf 1.62 2.73 -2.12", "O 2.51 -0.64 -2.86", "O 3.85 -0.73 -0.42", "O 1.14 3.76 -0.29", "Hf 1.61 -2.34 2.81", "O -2.77 -0.64 -2.99", "O 3.36 1.72 1.73", "O -2.26 -3.41 -0.89", "O 0.50 -3.86 1.65", "O -2.08 -3.34 1.65", "Hf 1.69 2.71 2.92", "O -0.07 3.74 2.25", "O 0.41 1.35 4.16", "O -2.06 1.81 -3.49", "O -4.24 -1.33 -0.36"]}, "warnings_in_any_run_including_those_set_aside": {"cutoff_below_recommended": "The cutoff of 420 eV is below the recommended 500 eV.", "lost_moment": "An atom or the cell lost its initial magnetic moment.", "changed_spin": "The magnetic moment of an atom or the cell changed by 0.1 Bohr magnetons between two SCF runs.", "changed_orbitals": "An atom's p, d or f electrons moved to other orbitals or atoms between two SCF runs.", "neb_electronic_states": "The barrier may be based on energies from two different electronic states.", "barrier_in_doubt": "The path is highest at an end point, so it has no barrier, to the accuracy of force_tolerance.", "neb_end_point": "The first end point is at least 0.265 eV higher than another geometry on the same side of the energy maximum, so the barrier from this end point is underestimated."}, "run_times": ["a first look at one charge, with several r²SCAN relaxations side by side, in our DFT code (97 atoms): 1,036 s on 16 vCPUs (AMD EPYC).", "a stretch of the search, which is many r²SCAN relaxations and elastic bands, in our DFT code, 8 runs (97 atoms): 6,254 to 7,490 s each on 16 vCPUs (AMD EPYC, Intel Xeon).", "r²SCAN single point, in our DFT code, 2 runs (97 atoms): 25 to 37 s each on 16 vCPUs (AMD EPYC).", "a stretch of the search, which is many r²SCAN relaxations and elastic bands, in our DFT code, 4 runs (289 atoms): 2,596 to 7,720 s each on 32 vCPUs (AMD EPYC).", "r²SCAN single point, at the higher cutoff and on the finer mesh, in our DFT code, 4 runs (289 atoms): 387 to 504 s each on 16 vCPUs (AMD EPYC).", "relaxations in r²SCAN and then in HSE06, in our DFT code, 2 runs (97 atoms): 367 to 378 s each on 16 vCPUs (AMD EPYC).", "elastic bands in r²SCAN and then in HSE06, with their ends' relaxations, in our DFT code, 2 runs (97 atoms): 3,816 to 4,108 s each on 16 vCPUs (AMD EPYC).", "elastic bands in r²SCAN and then in HSE06, with their ends' relaxations, in our DFT code (97 atoms): 3,207 s on 32 vCPUs (AMD EPYC).", "HSE06 single point, in our DFT code (97 atoms): 209 s on 16 vCPUs (AMD EPYC)."]}